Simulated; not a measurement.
{"formula": "SrAsSe2F", "space_group": "P4/nmm", "property": "band gap under pressure", "method": {"name": "r²SCAN+rVV10, from cells of slightly less and more volume with the shape and atoms relaxed, at 0 K", "program": "dft", "known_error": "In our tests of r²SCAN on nine mostly stiff crystals without moments, the gap's dE/d ln V was on average 1.0 eV from the measured one and its dE/dP 7 meV per GPa, though a soft crystal's error per GPa can be many times that."}, "notes": ["Its molecules, chains or layers are only weakly bound to one another, so the modulus, and any slope per GPa, is rough."], "caution": "Some of these results are doubtful; see the notes after them.", "values": {"gap_slope_with_pressure_meV_per_GPa": -32.2, "gap_slope_with_log_volume_eV": 1.71, "least_direct_gap_slope_with_log_volume_eV": 1.71, "hydrostatic_bulk_modulus_GPa": 53.0}, "structure": {"origin_choice": 2, "cell": {"a": 3.935, "c": 14.116}, "sites": [["Sr", "2c", 0.25, 0.25, 0.1041], ["As", "2c", 0.25, 0.25, 0.6311], ["Se", "2c", 0.25, 0.25, 0.3962], ["Se", "2c", 0.25, 0.25, 0.7973], ["F", "2a", 0.75, 0.25, 0]], "relaxed_in": "r²SCAN+rVV10", "starting_structure": "a calculated one from the Alexandria database"}, "ground_state": {"method": "r²SCAN+rVV10", "program": "dft", "energy_above_hull_meV_per_atom": 58, "band_gap_eV": 0.35, "magnetic_order": "none"}, "notes_on_the_results": {"notes": ["With 1% less and more volume (steps of 0.01 in ln V), and the shape and atoms relaxed, the pressure changes by +0.54 and −0.52 GPa, which is a bulk modulus of 53.0 GPa. Each 1% of volume changes a by 0.25% and c by 0.49%.", "The r²SCAN+rVV10 gap changes by −18 meV when squeezed and by +16 meV when stretched, so dE/d ln V is 1.71 eV and dE/dP is −32.2 meV per GPa.", "The gap stays direct, so the least direct gap has nearly the same slope.", "A small strain leads to a lower energy, so the structure may be unstable, and these results are for it with its symmetry kept.", "The remaining notes are on the crystal's structure and ground state.", "In r²SCAN+rVV10, a gap as narrow as this crystal's is often half the real one, or less."]}, "run_times": {"this_property": ["r²SCAN+rVV10 relaxation in a fixed cell, 5 runs (10 atoms, 196 k-points): from 6 s (1 step) to 16 s (5 steps) on 16 vCPUs (AMD EPYC), summing to 53 s.", "r²SCAN+rVV10 single point with band energies, 3 runs (10 atoms, 128 k-points, bands at 41 k-points): 21 to 22 s each on 4 vCPUs (AMD EPYC), summing to 64 s.", "Together these used 18 vCPU-minutes."]}}